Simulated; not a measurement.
{"formula": "Nb6CoRu5", "space_group": "C2/m", "property": "magnetic ground state among collinear orders", "method": {"name": "r²SCAN", "program": "dft", "known_error": "On metals of V to Ni other than oxides and halides in our tests, it told rightly whether a magnet has a net moment or is an antiferromagnet in 82 of 96, made strong magnets' net moments 14% too large on average, and gave moments to 13 of 22 that have no magnetic order. Its competing phases and elements may have used any of our builds. Put on one zero, their energies agreed within 0.13 meV per atom in nine of ten, but about one magnetic run in fifty ended in another state."}, "notes": ["The moments are spins alone, and a site's is that within a sphere whose radius is about 0.4 of its atom's shortest bond.", "A label such as Nb1 counts that element's sites, in the structure's order.", "Moments that are too large can reverse the polarisation's sign, as they do in iron.", "r²SCAN puts the magnetic metals Cr, Fe and Co too low in energy beside many of their compounds, so one that has been made can seem unstable, most of all where that element is among its competing phases.", "In our tests r²SCAN made most magnetic metals' net moments too large, a few by over half. A weak moment can be several times too large, and even a large one may not be real."], "caution": "Some of these results are doubtful; see the notes after them.", "structure": {"cell": {"a": 13.84, "b": 6.123, "c": 4.52, "beta": 102.67}, "sites": [["Nb", "4g", 0, 0.2478, 0], ["Nb", "8j", 0.1604, 0.251, 0.6878], ["Co", "2c", 0, 0, 0.5], ["Ru", "2d", 0, 0.5, 0.5], ["Ru", "4i", 0.1715, 0, 0.2027], ["Ru", "4i", 0.3242, 0, 0.7961]], "relaxed_in": "r²SCAN", "starting_structure": "a calculated one from the Alexandria database"}, "values": {"magnetic_order": "ferromagnetic", "kind_of_order_is_decided_in_this_method": false, "net_moment_μB_per_formula_unit": 1.71, "magnetisation_T": 0.11, "site_moments_μB": {"Nb1": 0.08, "Co": 1.61, "Ru1": 0.04, "Ru2": -0.06}, "spin_polarisation_at_fermi_level_percent": -4, "list_of_orders": [{"order": "parallel spins", "energy_meV_per_magnetic_atom": 0}, {"order": "spins opposed in none of the Co–Co pairs at 4.52 Å, none at 6.12 Å and all at 7.57 Å", "energy_meV_per_magnetic_atom": 0.0}, {"order": "spins opposed in none of the Co–Co pairs at 4.52 Å, all at 6.12 Å and half at 7.57 Å", "energy_meV_per_magnetic_atom": 1.4}, {"order": "spins opposed in half of the Co–Co pairs at 4.52 Å, none at 6.12 Å and all at 7.57 Å", "energy_meV_per_magnetic_atom": 5.5}, {"order": "spins opposed in all of the Co–Co pairs at 4.52 Å, none at 6.12 Å and all at 7.57 Å", "energy_meV_per_magnetic_atom": 22}]}, "ground_state": {"method": "r²SCAN", "program": "dft", "energy_above_hull_meV_per_atom": 59}, "notes_on_the_results": {"notes": ["By their coarse meshes of k-points, the list's energies can be several meV off.", "The polarisation is averaged over about 0.1 eV, and is negative since it favours the minority spin.", "The magnetic order is undecided, since the lowest states are too close to rank with confidence. One of them has opposed spins and no net moment, and the values are for another.", "This is the lowest state found from eight collinear starts. The list's distances and energies, per Co, are from rougher runs with fewer k-points, on the structure relaxed from parallel spins. With the full k-points, and relaxed only where that promised a gain, the best other state lies 0.1 meV per Co higher. The list leaves out further states, from +22 up."]}}